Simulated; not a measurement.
{"film": "amorphous GeSe", "guest": "Ta", "charge": "+1", "method": "Plane-wave PAW DFT in our DFT code, at Γ, in fixed periodic cells with one added atom of the guest. Many starts were proposed by a learned potential, and r²SCAN found every structure here, with a cutoff of 330 eV, coarse grids and a held total spin. Energies are single points at those structures, with a free spin and the program's search for lower electronic states, in r²SCAN, r²SCAN+rVV10 and PBEsol at 570 eV, and in HSE06 and DD-PBE0 at 510 eV. (The cutoffs are smooth, and the program's warnings quote their upper ends, 10% higher.) Another method may prefer another site, spin or path than r²SCAN's. DD-PBE0 is PBE0 with 1/ε∞ of exact exchange, here 0.11. A full shell with a wide gap was tested for a magnetic state only in r²SCAN. There is no spin–orbit coupling, and no thermal or zero-point term. A cell's highest filled and lowest empty Kohn–Sham levels are given where they lie at the guest, shifted for its images, which can put them outside the gap.", "cells": "The film is modelled by 6 periodic cells, with no surface, which were chosen from 10 for a low energy and a wide gap. First a learned NEP potential quenched them from the melt at a median rate of about 0.5 K/ps under 0.3 GPa, and the learned PET-MAD-S 1.6 annealed those. r²SCAN, in an earlier build of our DFT code, then aged each by keeping whichever of over 100 local disturbances lowered it, and r²SCAN+rVV10 relaxed it to zero stress. This record uses 2 of them.", "check_against_measurements": "This film and charge haven't been checked. In the method's main check, which it missed, singly charged ions' barriers in SiO₂ and As₂Se₃ were about a quarter too low. Six looser comparisons were from 56% too low to 31% too high, and four disputed or doubtful measurements were missed by factors of 2 to 9.", "known_errors": "Cells' barriers scatter by a median 21% of their mean. A missed chain leaves a barrier too high, and a missed site too low. Searched twice as hard from another seed, 11 barriers under 2.8 eV moved by a mean of 7% (37% at worst). Higher ones are usually too high: 11 moved by a mean of 12% (39% at worst), mostly downwards. The RPA, at r²SCAN's structures, differed from 113 full shells' barriers by a mean of 4%, and VASP's r²SCAN from 14 barriers by 1%. In cells four times as large, 9 barriers at charge +1 moved by a mean of 1.4%, and 3 other saddles weren't found again. Real films have rarer and deeper traps, and other defects, than a few small cells do.", "film_alone": {"atoms_in_a_cell": {"Ge": 52, "Se": 52}, "density_g_per_cm3": 4.72, "r²SCAN_permittivity_at_Γ_as_a_median_of_three_cells": {"static": 15.19, "optical": 8.98}, "gap_at_Γ_eV": {"r²SCAN": 0.98, "r²SCAN+rVV10": 0.97, "PBEsol": 0.78, "HSE06": 1.33, "DD-PBE0": 1.3}}, "definitions": "A cell's barrier is the highest top on the lowest chain of hops found that takes the guest from its lowest site to a site at least 10 Å away, and counts from the lowest site. The search, in r²SCAN, pulled the guest from the low sites in many directions, ran elastic bands between some of them, converged the saddles that mattered, and relaxed to both sides of each. The other methods were run only at the first site and r²SCAN's one or two highest tops, so they can miss their own highest. It's that atom's own barrier, with no field and no other defect. The charge is the whole cell's, and the barrier has no correction for its images. The film's strain energy is that of its atoms as they stand, with the guest taken away, over the untouched film. Its lasting change compares the last site with the first, each emptied and relaxed. Two of the film's atoms count as bonded up to 0.33 Å over their covalent radii's sum, unless both are Si, Ge, B or P and they share two or more N, O or C neighbours. A bond is listed as broken or made only if their distance also changes by over 0.5 Å, and a metal's contacts with metals, Si or Ge aren't listed.", "this_charge's_mean_energy_over_the_stablest_at_mid-gap_eV": {"r²SCAN": 0.0, "HSE06": 0.0}, "mean_barrier_eV": {"r²SCAN": 2.15, "r²SCAN+rVV10": 2.1, "PBEsol": 1.87, "HSE06": 2.29, "DD-PBE0": 1.99}, "methods_spread_percent_of_r²SCAN's": 20, "methods_agree_on_the_cells'_order": false, "rates": {"about": "log₁₀ of the rate a second of such a move, from each method's mean barrier, with an assumed prefactor of 10¹³ a second, no field, and the film and the charge unchanged. An error of 0.2 eV is 1.5 powers of ten at 400 °C.", "100 °C": {"r²SCAN": -16.0, "r²SCAN+rVV10": -15.4, "PBEsol": -12.3, "HSE06": -17.9, "DD-PBE0": -13.9, "r²SCAN's_slowest_and_fastest_cells": [-16.9, -15.2]}, "400 °C": {"r²SCAN": -3.1, "r²SCAN+rVV10": -2.7, "PBEsol": -1.0, "HSE06": -4.1, "DD-PBE0": -1.9, "r²SCAN's_slowest_and_fastest_cells": [-3.6, -2.6]}}, "by_cell": {"cell 1": {"search": "290 pulls (119 of them drawing together atoms of the film that had lost a bond) and 15 bands met 221 sites and 21 converged saddles, in 17,790 force calls, of which the last 4,230 gained little or nothing.", "barrier_eV": {"r²SCAN": 2.08, "r²SCAN+rVV10": 2.06, "PBEsol": 1.92, "HSE06": 2.25, "DD-PBE0": 1.94}, "r²SCAN": {"lowest_site": {"film's_bonds_changed": {"broken": {"Ge–Se": 3}, "made": {"Ge–Se": 3}}, "neighbours_Å": "Se 2.45, Ge 2.65, Se 2.65, Se 2.67, Se 2.67, Ge 2.71, Ge 2.76, Ge 2.91", "guest's_Bader_charge_e": 1.61, "cell's_moment_μB": 0, "film's_strain_energy_eV": 3.58, "atoms_within_3.6_Å_of_the_guest_xyz": "Se 1.59 -1.66 -0.87; Ge 0.19 0.64 -2.57; Se -2.35 1.21 -0.22; Se -0.61 -1.33 2.22; Se 1.33 2.14 -0.87; Ge -0.01 1.17 2.44; Ge -1.71 -1.84 -1.14; Ge 2.54 -0.59 1.29"}, "highest_top": {"distance_from_the_lowest_site_Å": 8.0, "film's_bonds_changed_since_then": {"broken": {"Ge–Se": 13, "Ge–Ge": 1}, "made": {"Ge–Se": 11}}, "neighbours_Å": "Se 2.47, Se 2.53, Se 2.54, Ge 2.66, Se 2.75, Ge 3.02, Se 3.25", "guest's_Bader_charge_e": 1.72, "cell's_moment_μB": 0, "film's_strain_energy_eV": 5.33, "atoms_within_3.6_Å_of_the_guest_xyz": "Se -0.45 -1.53 1.89; Se 1.05 -1.89 -1.31; Se -2.48 0.52 0.17; Ge 1.96 0.72 -1.66; Se 0.05 2.72 0.36; Ge 2.60 0.42 1.48; Se -1.18 0.10 -3.03; Ge -0.09 -3.35 0.33; Ge -2.51 1.63 -1.92"}, "hops": [{"top_eV": 1.22, "top_is": "the highest point of a pull or a band, as no saddle converged", "neighbours_at_the_top_Å": "Se 2.45, Se 2.64, Ge 2.67, Se 2.68, Ge 2.69, Se 2.73, Ge 2.74, Ge 2.96", "next_site_eV": 0.02, "neighbours_there_Å": "Se 2.45, Se 2.65, Ge 2.65, Se 2.67, Se 2.67, Ge 2.71, Ge 2.75, Ge 2.91", "guest_moves_Å": 0.0, "film's_largest_move_Å": 0.4}, {"top_eV": 1.79, "top_is": "the highest point of a pull or a band, as no saddle converged", "neighbours_at_the_top_Å": "Se 2.41, Se 2.45, Ge 2.69, Se 2.70, Ge 2.73, Se 2.84", "next_site_eV": 0.66, "neighbours_there_Å": "Se 2.45, Se 2.52, Se 2.61, Se 2.65, Se 2.66, Ge 2.74", "guest_moves_Å": 2.3, "film's_largest_move_Å": 1.8, "lesser_sites_passed": 2}, {"top_eV": 1.87, "neighbours_at_the_top_Å": "Se 2.42, Se 2.44, Se 2.47, Ge 2.65, Se 2.94, Se 3.21", "next_site_eV": 0.92, "neighbours_there_Å": "Se 2.49, Se 2.50, Se 2.51, Se 2.63, Se 2.72, Se 2.83", "guest_moves_Å": 3.9, "film's_largest_move_Å": 2.3, "lesser_sites_passed": 5}, {"top_eV": 1.9, "neighbours_at_the_top_Å": "Se 2.42, Se 2.52, Se 2.60, Se 2.61, Se 2.77, Se 2.78", "next_site_eV": 0.8, "neighbours_there_Å": "Se 2.44, Se 2.50, Se 2.54, Se 2.55, Se 2.66, Ge 2.91, Ge 3.10", "guest_moves_Å": 2.8, "film's_largest_move_Å": 1.8, "lesser_sites_passed": 4}, {"top_eV": 2.08, "neighbours_at_the_top_Å": "Se 2.47, Se 2.53, Se 2.54, Ge 2.66, Se 2.75, Ge 3.02, Se 3.25", "next_site_eV": 0.86, "neighbours_there_Å": "Se 2.56, Se 2.59, Ge 2.62, Ge 2.70, Se 2.73, Se 2.76, Ge 2.84, Se 2.87, Ge 3.17", "guest_moves_Å": 4.5, "film's_largest_move_Å": 1.6, "lesser_sites_passed": 15}, {"top_eV": 1.8, "neighbours_at_the_top_Å": "Se 2.45, Se 2.54, Se 2.55, Se 2.64, Ge 2.75, Ge 2.91, Ge 3.10", "next_site_eV": 0.54, "neighbours_there_Å": "Se 2.48, Se 2.57, Se 2.57, Se 2.64, Se 2.69, Ge 2.70", "guest_moves_Å": 2.4, "film's_largest_move_Å": 2.3, "lesser_sites_passed": 1}], "film's_bonds_changed_at_the_end": {"broken": {"Ge–Ge": 2, "Ge–Se": 15}, "made": {"Ge–Se": 13, "Ge–Ge": 3}}, "lasting_change_in_the_film_eV": 1.41}}, "cell 2": {"search": "6 paths that a learned potential proposed, 943 pulls (442 of them drawing together atoms of the film that had lost a bond) and 44 bands met 736 sites and 79 converged saddles, in 63,680 force calls, of which the last 8,643 gained little or nothing. It had gone on from a lower site that was found after it first ended.", "barrier_eV": {"r²SCAN": 2.21, "r²SCAN+rVV10": 2.14, "PBEsol": 1.82, "HSE06": 2.34, "DD-PBE0": 2.04}, "r²SCAN": {"lowest_site": {"film's_bonds_changed": {"broken": {"Ge–Ge": 2, "Ge–Se": 12}, "made": {"Ge–Se": 9, "Ge–Ge": 4}}, "neighbours_Å": "Se 2.42, Se 2.46, Se 2.48, Se 2.57, Se 2.82, Se 2.99, Ge 3.09", "guest's_Bader_charge_e": 1.84, "cell's_moment_μB": 0, "film's_strain_energy_eV": 4.7, "atoms_within_3.6_Å_of_the_guest_xyz": "Se -1.73 -1.38 0.96; Se -1.57 1.13 -1.52; Se 1.23 -1.57 -1.47; Se 0.02 1.97 1.64; Se 1.14 -1.41 2.16; Se 2.46 1.49 -0.80; Ge -0.88 -0.06 2.96"}, "highest_top": {"distance_from_the_lowest_site_Å": 3.8, "film's_bonds_changed_since_then": {"broken": {"Ge–Se": 3, "Ge–Ge": 2}, "made": {"Ge–Se": 4}}, "neighbours_Å": "Se 2.35, Se 2.67, Se 2.67, Ge 2.69, Se 2.69, Se 2.70", "guest's_Bader_charge_e": 1.73, "cell's_moment_μB": 0, "film's_strain_energy_eV": 4.69, "atoms_within_3.6_Å_of_the_guest_xyz": "Se 1.18 -0.57 1.95; Se -1.55 1.69 -1.36; Se 1.55 2.18 0.10; Ge 0.42 0.80 -2.53; Se -2.35 -0.28 1.28; Se 0.36 -2.46 -1.06; Ge 3.34 -0.34 -1.18"}, "hops": [{"top_eV": 1.19, "neighbours_at_the_top_Å": "Se 2.41, Se 2.43, Se 2.50, Se 2.56, Se 2.88, Se 3.09, Ge 3.13", "next_site_eV": 0.05, "neighbours_there_Å": "Se 2.53, Se 2.63, Se 2.67, Se 2.69, Se 2.74, Ge 2.74, Se 2.75", "guest_moves_Å": 1.3, "film's_largest_move_Å": 4.3, "lesser_sites_passed": 6}, {"top_eV": 1.81, "neighbours_at_the_top_Å": "Se 2.39, Se 2.42, Se 2.52, Se 2.62, Ge 2.90, Se 3.23", "next_site_eV": 1.15, "neighbours_there_Å": "Se 2.33, Se 2.37, Se 2.52, Se 2.59, Ge 3.02", "guest_moves_Å": 2.7, "film's_largest_move_Å": 3.6, "lesser_sites_passed": 8}, {"top_eV": 1.92, "top_is": "the highest point of a pull or a band, as no saddle converged", "neighbours_at_the_top_Å": "Se 2.37, Se 2.44, Se 2.45, Se 2.58, Ge 2.93", "next_site_eV": 0.57, "neighbours_there_Å": "Se 2.40, Se 2.40, Se 2.40, Se 2.57, Se 2.94", "guest_moves_Å": 1.6, "film's_largest_move_Å": 2.7}, {"top_eV": 2.21, "neighbours_at_the_top_Å": "Se 2.35, Se 2.67, Se 2.67, Ge 2.69, Se 2.69, Se 2.70", "next_site_eV": 0.82, "neighbours_there_Å": "Se 2.46, Se 2.47, Se 2.56, Se 2.66, Se 2.72, Ge 2.72", "guest_moves_Å": 2.3, "film's_largest_move_Å": 3.0, "lesser_sites_passed": 5}, {"top_eV": 2.08, "neighbours_at_the_top_Å": "Se 2.44, Se 2.54, Se 2.60, Ge 2.64, Se 2.74, Se 2.88, Se 3.47", "next_site_eV": 0.69, "neighbours_there_Å": "Se 2.37, Se 2.47, Se 2.47, Se 2.66, Se 2.70, Ge 2.94", "guest_moves_Å": 4.8, "film's_largest_move_Å": 2.7, "lesser_sites_passed": 14}, {"top_eV": 2.01, "neighbours_at_the_top_Å": "Se 2.44, Se 2.52, Se 2.52, Se 2.54, Se 2.69, Ge 3.20", "next_site_eV": 1.79, "neighbours_there_Å": "Se 2.48, Se 2.51, Se 2.55, Se 2.58, Se 2.66, Ge 2.77", "guest_moves_Å": 1.5, "film's_largest_move_Å": 1.2}], "film's_bonds_changed_at_the_end": {"broken": {"Ge–Se": 19, "Ge–Ge": 2}, "made": {"Ge–Ge": 3, "Ge–Se": 18, "Se–Se": 1}}, "lasting_change_in_the_film_eV": 1.44}}}, "doubts": ["Some of these results are doubtful; see the notes after them."], "notes_on_the_results": {"doubts": ["In cell 1 the guest leaves the film damaged, so a lower way probably exists, which may be a collective one.", "At the highest top in cell 2, the program questions the state or energy in DD-PBE0 (gap_may_close).", "In cell 2 the guest leaves the film damaged, so a lower way probably exists, which may be a collective one."]}, "run_times": ["further relaxations at one charge, in r²SCAN at the searches' cutoff, in our DFT code, 2 runs (105 atoms): 205 to 218 s each on one H100.", "a stretch of the search for hops, in r²SCAN at the searches' cutoff, in our DFT code, 11 runs (105 atoms): 317 to 4,231 s each on one H100.", "searches for saddles and their ends with a learned potential, and not DFT, 6 runs (105 atoms): 351 to 781 s each on one shared H100.", "bands that could complete a lower chain, in r²SCAN at the searches' cutoff, in our DFT code, 5 runs (105 atoms): 41 to 86 s each on one H100.", "single points in r²SCAN, with the search for lower states, in our DFT code, 9 runs (104 to 105 atoms): 378 to 3,332 s each on 8 vCPUs (AMD EPYC 9755).", "single points in r²SCAN, then r²SCAN+rVV10, then PBEsol, with the search for lower states, in our DFT code, 6 runs (105 atoms): 713 to 1,029 s each on 8 vCPUs (AMD EPYC 9755).", "single points in HSE06, then DD-PBE0, with the search for lower states, in our DFT code, 6 runs (105 atoms): 46 to 65 s each on one H100.", "relaxations of the film with the guest taken out, in r²SCAN at the searches' cutoff, in our DFT code, 3 runs (104 atoms): 529 to 1,370 s each on 4 vCPUs (AMD EPYC 9755).", "saddles from proposed paths, in r²SCAN at the searches' cutoff, in our DFT code (105 atoms): 341 s on one H100."]}